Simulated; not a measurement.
{"formula": "Ni2MnSbO6", "space_group": "P1", "property": "Bader charges", "method": {"name": "r²SCAN+U (U = 2.4 eV on Ni and 1.7 eV on Mn), with Bader's analysis of the density", "program": "our DFT code", "known_error": "In our tests on over 100 crystals, our DFT code's and VASP's mean charges of an element differed by 0.01 e in the median, and by about 0.3 e at most, in perchlorates, where our DFT code's match a calculation with all the electrons."}, "notes": ["A Bader charge is not an oxidation state: in a salt it's usually smaller, and in an alloy it also counts how the atoms share the space.", "Our own script averages the atoms' charges, and gives any maximum of the density on a bond between two like atoms of a non-metal or metalloid to those atoms.", "The values leave out spin–orbit coupling.", "The remaining notes are on the crystal's structure and ground state.", "In our tests on oxides, the gap in r²SCAN with a U missed measured ones by 0.5 eV on average, and was about as often too wide as too narrow.", "r²SCAN+U can choose the wrong magnetic order, or give one to a crystal that really has none."], "structure": {"cell": {"a": 5.043, "b": 5.126, "c": 5.401, "alpha": 62.68, "beta": 89.71, "gamma": 61.68}, "sites": [["Ni", "1a", 0, 0, 0], ["Ni", "1a", 0.4916, 0.0123, 0.4902], ["Mn", "1a", 0.2902, 0.4225, 0.884], ["Sb", "1a", 0.7953, 0.4123, 0.3935], ["O", "1a", 0.0828, 0.2347, 0.1799], ["O", "1a", 0.1891, 0.2351, 0.6849], ["O", "1a", 0.4075, 0.5149, 0.177], ["O", "1a", 0.5758, 0.5197, 0.6834], ["O", "1a", 0.7077, 0.8798, 0.2036], ["O", "1a", 0.8881, 0.9364, 0.6721]], "relaxed_in": "r²SCAN+U (U = 2.4 eV on Ni and 1.7 eV on Mn)", "starting_structure": "a calculated one from the Alexandria database"}, "values": {"mean_charges_e": {"Ni": 1.33, "Mn": 1.87, "Sb": 3.02, "O": -1.26}, "mean_basin_volumes_Å3": {"Ni": 8.9, "Mn": 8.1, "Sb": 9.1, "O": 11.7}}, "ground_state": {"method": "r²SCAN+U", "program": "our DFT code", "energy_above_hull_meV_per_atom": 34, "magnetic_order": "ferrimagnetic"}, "run_times": {"this_property": ["Our DFT code, r²SCAN+U single point with Bader charges (10 atoms, 392 k-points, spin-polarised): 50 s on 16 vCPUs (AMD EPYC)."]}}